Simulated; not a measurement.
{"formula": "RbNaCaCl4", "space_group": "Imma", "property": "refractive index and optical absorption", "method": {"name": "r²SCAN+rVV10 by independent particles, moved to HSE06's gap, without excitons, local fields, phonons or spin–orbit coupling", "program": "dft", "known_error": "In our tests on 54 crystals with direct gaps over 1.2 eV, it missed the refractive index measured below the gap by 3% on average, while Abbe numbers were about a quarter too high, and absorption near the edge was often only half the measured."}, "notes": ["The onsets rest on HSE06's gap, which is too narrow in such halides, and leave out excitons, which lower a real edge and so take back part of that error. In our tests on five, that gap lay from 1.5 eV under the measured edge of absorption to 0.3 above it.", "The remaining notes are on the crystal's structure and ground state.", "The gap of a halide in r²SCAN+rVV10 is typically 25 to 35% too narrow, by our tests."], "structure": {"cell": {"a": 8.075, "b": 7.806, "c": 13.737}, "sites": [["Rb", "4e", 0, 0.25, 0.6081], ["Na", "4a", 0, 0, 0], ["Ca", "4c", 0.25, 0.25, 0.25], ["Cl", "8h", 0, 0.0147, 0.2253], ["Cl", "8i", 0.2357, 0.25, 0.0512]], "relaxed_in": "r²SCAN+rVV10", "starting_structure": "a calculated one from the Alexandria database"}, "values": {"refractive_index_at_long_wavelengths": 1.56, "electronic_permittivity": 2.44, "refractive_index_at_589_nm": 1.58, "refractive_index_at_589_nm_by_polarisation": {"along a": 1.58, "along b": 1.57, "along c": 1.59}, "birefringence_at_long_wavelengths": 0.018, "birefringence_at_589_nm": 0.02, "abbe_number": 47, "onset_of_direct_absorption_at_1_per_μm_eV": 6.25, "onset_above_band_gap_eV": 0.16, "onset_of_direct_absorption_at_10_per_μm_eV": 7.2, "direct_absorption_at_589_nm_per_μm": 0, "efficiency_of_an_ideal_solar_cell_0.5_μm_thick_by_direct_absorption_percent": 0.0}, "ground_state": {"method": "r²SCAN+rVV10", "program": "dft", "energy_above_hull_meV_per_atom": 92, "magnetic_order": "none"}, "notes_on_the_results": {"notes": ["Every transition is moved up by 0.80 eV, which makes the least direct gap 6.22 eV, as in HSE06. The band gap in HSE06 is 6.09 eV, and without phonons nothing is absorbed between the two.", "The transition across r²SCAN+rVV10's least direct gap, at Γ, is allowed: its Kane energy 2|p|²/m is 2.64 eV, as a mean over polarisations (4.4 along a, 0.00 along b and 3.5 along c). That is summed over the 2 transitions within about 0.03 eV of the lowest. Another strong transition lies only 0.09 eV higher, and isn't counted.", "The polarisations' onsets lie close together: their spread, from where one reaches 1 per μm to where all do, is 0.07 eV.", "Up to 13 eV, the mean ε₂, smoothed by 0.1 eV, has peaks of 3.1 at 8.2 eV and 3.1 at 9.6 eV."]}, "run_times": {"this_property": ["HSE06 single point with band energies (14 atoms, 16 k-points, bands at 3 k-points): 28 s on 16 vCPUs (Intel Xeon).", "r²SCAN+rVV10 single point with independent-particle optics (14 atoms, 36 k-points, 18-point k-mesh for the optics, 142 bands, k·p interpolation between the k-points): 86 s on 4 vCPUs (Intel Xeon).", "r²SCAN+rVV10 single point with independent-particle optics (14 atoms, 36 k-points, 1 k-point for the optics, 52 empty bands): 66 s on 4 vCPUs (Intel Xeon).", "Together these used 18 vCPU-minutes."]}}